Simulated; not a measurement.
{"formula": "HgCrSbCl6", "space_group": "P312", "property": "Bader charges", "method": {"name": "r²SCAN+U+rVV10 (U = 1 eV on Cr), with Bader's analysis of the density", "program": "our DFT code", "known_error": "In our tests on over 100 crystals, our DFT code's and VASP's mean charges of an element differed by 0.01 e in the median, and by about 0.3 e at most, in perchlorates, where our DFT code's match a calculation with all the electrons."}, "notes": ["A Bader charge is not an oxidation state: in a salt it's usually smaller, and in an alloy it also counts how the atoms share the space.", "Our own script averages the atoms' charges, and gives any maximum of the density on a bond between two like atoms of a non-metal or metalloid to those atoms.", "The values leave out spin–orbit coupling.", "The remaining notes are on the crystal's structure and ground state.", "In our tests on five chlorides and bromides, the gap in r²SCAN with a U was up to 1.5 eV too narrow.", "r²SCAN+U+rVV10 can choose the wrong magnetic order, or give one to a crystal that really has none."], "caution": "The crystal's structure or ground state is in some doubt; see the notes after the results.", "structure": {"cell": {"a": 6.434, "c": 8.247}, "sites": [["Hg", "1a", 0, 0, 0], ["Cr", "1d", "1/3", "2/3", 0.5], ["Sb", "1f", "2/3", "1/3", 0.5], ["Cl", "6l", 0.0354, 0.3715, 0.6698]], "relaxed_in": "r²SCAN+U+rVV10 (U = 1 eV on Cr)", "starting_structure": "a calculated one from the Alexandria database"}, "values": {"mean_charges_e": {"Hg": 0.06, "Cr": 1.65, "Sb": 1.7, "Cl": -0.57}, "mean_basin_volumes_Å3": {"Hg": 44.9, "Cr": 9.2, "Sb": 18.7, "Cl": 30.1}}, "ground_state": {"method": "r²SCAN+U+rVV10", "program": "our DFT code", "energy_above_hull_meV_per_atom": 133, "magnetic_order": "antiferromagnetic"}, "notes_on_the_results": {"notes": ["The basins leave out 14% of the cell, where the density is under 0.001 electrons per bohr³.", "The remaining notes are on the crystal's structure and ground state.", "The crystal's strongest bonds, judged by their lengths, formed layers before its relaxation, and now form a three-dimensional network."]}, "run_times": {"this_property": ["Our DFT code, r²SCAN+U+rVV10 single point with Bader charges (18 atoms, 96 k-points, spin-polarised): 67 s on 16 vCPUs (Intel Xeon)."]}}